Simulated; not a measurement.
{"formula": "Fe3Ni", "space_group": "R-3m", "property": "surface energy and work function", "of": {"face": "(1 0 -1 1)", "terminations": ["FeNi, with 2 Fe at 1.16 Å beneath it as cut", "2 Fe, with FeNi at 1.16 Å beneath it as cut"]}, "method": {"name": "r²SCAN on a slab", "program": "dft", "known_error": "In our r²SCAN tests on four faces of Fe and Ni, work functions were 0.25 to 1.0 eV too low, and Fe's mean surface energy matched measurement; other magnets' are untested."}, "notes": ["The slab was started in the crystal's magnetic order, and no other was tried at the face.", "The surface stress is rough: in our test on one face of a metal, it went from 0.8 to 1.9 N/m with the mesh and the thickness.", "The moments are sizes, for each element's outermost atoms, however deep those lie. Each is within a sphere whose radius is about 0.4 of its atom's shortest bond, so a change in that bond at the face changes the value by that alone.", "The cut breaks 45.5 Fe–Fe (2.46 to 2.84 Å), 30.3 Fe–Ni (2.46 to 2.84 Å) and 5.1 Ni–Ni (2.47 Å) bonds per nm², for the two new faces together.", "The slab's two sides differ, so its energy and stress are their means, and any pair of numbers is in the order of the terminations.", "The slab is bare and stoichiometric. A learned potential (PET-OMat) chose its cut and starting positions, from which r²SCAN relaxed it, with its middle held. A reconstruction may have been missed, and no other thickness was tried.", "The remaining notes are on the crystal's structure and ground state.", "r²SCAN puts the magnetic metals Cr, Fe and Co too low in energy beside many of their compounds, so one that has been made can seem unstable, most of all where that element is among its competing phases.", "r²SCAN can give a metal moments that are too large, or that the real one lacks, and can choose the wrong order."], "structure": {"cell": {"a": 8.039, "c": 2.468}, "sites": [["Fe", "9d", 0.5, 0, 0.5], ["Ni", "3b", 0, 0, 0.5]], "relaxed_in": "r²SCAN", "starting_structure": "a calculated one from the Alexandria database", "slab": {"atoms": 20, "thickness_A": 11.6, "surface_cell": {"a": 4.71, "b": 4.71, "gamma": 117.0}}}, "values": {"mean_surface_energy_J_per_m2": 2.57, "work_function_eV": [4.27, 3.98], "mean_tensile_surface_stress_averaged_over_directions_N_per_m": 1.9, "outer_atoms_move_out_from_slab_middle_A": [{"Fe": -0.01, "Ni": -0.18}, {"Fe": -0.1}], "moment_within_spheres_of_topmost_atoms_μB": [{"Fe": 3.13, "Ni": 0.88}, {"Fe": 3.02, "Ni": 0.93}], "their_moment_within_spheres_in_the_crystal_μB": [{"Fe": 2.86, "Ni": 0.93}, {"Fe": 2.86, "Ni": 0.93}]}, "ground_state": {"method": "r²SCAN", "program": "dft", "energy_above_hull_meV_per_atom": 20, "magnetic_order": "ferromagnetic"}, "notes_on_the_results": {"notes": ["Another cut of this face gives 2.66 J/m²."]}, "run_times": {"this_property": ["The learned potential PET-OMat, first guess at the structure, which DFT may not use (4 atoms): 8 s on 4 vCPUs (Intel Xeon).", "The learned potential PET-OMat, screening and relaxations of candidate slabs, 3 runs (at most 96 atoms): from 18 s (1 face) to 80 s (12 faces) on 16 vCPUs (Intel Xeon), summing to 2.0 min.", "r²SCAN relaxation in a fixed cell, 4 runs (spin-polarised, cell with vacuum): from 45 s (12 atoms, 120 k-points, 5 steps) to 2.2 min (40 atoms, 40 k-points, 5 steps) on 16 vCPUs (AMD EPYC), summing to 5.0 min.", "r²SCAN single point, 5 runs (spin-polarised): from 38 s (8 atoms, 2,156 k-points) to 2.4 min (40 atoms, 77 k-points, cell with vacuum) on 16 vCPUs (AMD EPYC), summing to 6.3 min.", "r²SCAN single point, 3 runs (4 atoms, spin-polarised): from 69 s (3,993 k-points) to 2.1 min (4,488 k-points) on 4 vCPUs (AMD EPYC), summing to 4.5 min.", "Together these used 3.9 vCPU-hours.", "These runs were for 4 cuts of its faces together."]}}